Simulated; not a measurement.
{"formula": "ScPSe", "space_group": "Pnma", "property": "orbital make-up of the electronic states", "method": {"name": "r²SCAN, with Löwdin's projections of the states", "program": "our DFT code", "known_error": "In our tests on 61 crystals, our DFT code and VASP agreed within 0.05 eV on a centre and 1 point on a share nine times in ten, but another choice of orbitals often changes a share by 10 to 60% of itself, and typically moves a centre by 0.1 eV, or by 0.3 for an early metal's d and 0.7 for a metal's p."}, "notes": ["Our DFT code projects the states on free atoms' orbitals, made orthogonal by Löwdin's method, and our own script averages over energy, so counts and shares are approximate.", "A shell's centre is the mean energy of the middle 80% of its filled states, over all its element's atoms, and its marks are the means around their 10% and 90% points. Its count includes its share of the bonds, so a formally empty shell has one too.", "Energies are from the Fermi level, and states are counted down to −17 eV. A shell may have gaps between its marks, so its centre is a mean and needn't be a level. Weight in a distant band can pull a mark far out, and the centre too.", "Densities of states are of both spins, and are converged to about 5%, except beside narrow peaks and in dips. Those at the Fermi level are averaged over about 0.1 eV, so beside a steep edge they take in its tail.", "The rest of the states lies in shells that aren't named, such as most elements' outer s, or in no orbital, as between the atoms. Most metals' empty p shells aren't projected on, so their neighbours' counts and shares take in part of that weight.", "The d shell of Sc is wide enough to take in part of the neighbours' states, so its weight in the filled states and at the Fermi level can be too high.", "These states are calculated without spin–orbit coupling, which would split Se 4p."], "caution": "The crystal's structure or ground state is in some doubt; see the notes after the results.", "values": {"filled_shells": {"Sc 3d": {"electrons_per_atom": 1.8, "centre_eV": null, "lower_mark_eV": null, "upper_mark_eV": -1.2}, "P 3p": {"electrons_per_atom": 3.5, "centre_eV": null, "lower_mark_eV": null, "upper_mark_eV": -1.4}, "Se 4p": {"electrons_per_atom": 4.6, "centre_eV": -3.35, "lower_mark_eV": -5.7, "upper_mark_eV": -1.5}}, "states_at_the_fermi_level_per_eV_per_atom": 0.037, "mean_states_per_eV_per_atom_in_ranges_from_the_fermi_level": {"−1.5 to 0 eV": 0.28, "−0.3 to 0 eV": 0.059, "0 to 0.3 eV": 0.033, "0 to 1.5 eV": 0.25}, "shares_at_the_fermi_level_percent": {"P 3p": 32, "Sc 3d": 29, "Se 4p": 26, "the rest": 13}, "states_at_the_fermi_level_per_eV_per_atom_of_its_element": {"Sc 3d": 0.032, "P 3p": 0.036, "Se 4p": 0.029}}, "structure": {"cell": {"a": 6.842, "b": 3.602, "c": 8.954}, "sites": [["Sc", "4c", 0.2239, 0.25, 0.1641], ["P", "4c", 0.0933, 0.25, 0.4618], ["Se", "4c", 0.0812, 0.25, 0.8503]], "relaxed_in": "r²SCAN", "starting_structure": "a calculated one from the Alexandria database"}, "ground_state": {"method": "r²SCAN", "program": "our DFT code", "energy_above_hull_meV_per_atom": 71, "magnetic_order": "none"}, "notes_on_the_results": {"notes": ["Part of Sc 3d lies far down, among the s bands, which pull its lower mark down to −9.3 eV, and can pull its centre too, which comes out at −3.07 eV, so neither is given as a value.", "Part of P 3p lies far down, among the s bands, which pull its lower mark down to −8.9 eV, and can pull its centre too, which comes out at −4.08 eV, so neither is given as a value.", "Within 1.5 eV of the Fermi level the density of states, per eV and atom and averaged over about 0.1 eV, is highest (0.78) at the upper end of that range. Within 1.5 eV of the Fermi level it is lowest (0.024) at +0.05 eV.", "The remaining notes are on the crystal's structure and ground state.", "The ground state's bands, in r²SCAN, touch or overlap only slightly, and that functional can close a real gap."]}, "run_times": {"this_property": ["Our DFT code, r²SCAN single point with density of states (12 atoms, 200 k-points, 1,440-point k-mesh for the density of states): 29 s on 16 vCPUs (AMD EPYC)."]}}